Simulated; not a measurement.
{"formula": "KScSe2", "space_group": "R-3m", "property": "electric field gradients and quadrupole couplings", "method": {"name": "r²SCAN+rVV10", "program": "dft", "known_error": "In our tests on 74 crystals, 83 quadrupole couplings of various elements lay typically 10% from the measured ones, and within 25% four times in five, though small ones can be far off."}, "notes": ["The gradients are for atoms at rest. Vzz is the tensor's principal value of largest size. A coupling is the size of eQVzz/h, for the isotope's tabulated quadrupole moment Q (Stone, IAEA, INDC(NDS)-0833, 2021).", "The remaining notes are on the crystal's structure and ground state.", "The gap in r²SCAN+rVV10 is typically 20 to 30% too narrow, by our tests."], "values": {"sites": {"K": {"Vzz_1e21_V_per_m2": -2.05, "asymmetry": 0.0, "isotope": "39K", "quadrupole_coupling_size_MHz": 2.99, "highest_NQR_line_MHz": 1.5}, "Sc": {"Vzz_1e21_V_per_m2": 0.2, "asymmetry": 0.0, "Vzz_axis": "along c", "isotope": "45Sc", "quadrupole_coupling_size_MHz": 1.06, "highest_NQR_line_MHz": 0.228}, "Se": {"Vzz_1e21_V_per_m2": -0.88, "asymmetry": 0.0}}}, "structure": {"cell": {"a": 3.975, "c": 22.521}, "sites": [["K", "3a", 0, 0, 0], ["Sc", "3b", 0, 0, 0.5], ["Se", "6c", 0, 0, 0.2325]], "relaxed_in": "r²SCAN+rVV10", "starting_structure": "a calculated one, made by putting other elements into a structure from the Materials Project or the Crystallography Open Database and relaxing it with the learned potential PET-OMat"}, "ground_state": {"method": "r²SCAN+rVV10", "program": "dft", "energy_above_hull_meV_per_atom": 0, "magnetic_order": "none"}, "run_times": {"this_property": ["r²SCAN+rVV10 single point with electric field gradients (4 atoms, 400 k-points): 9 s on 4 vCPUs (Intel Xeon)."]}}